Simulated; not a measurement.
{"formula": "C28H32MnN10O8", "space_group": "P-1", "property": "band gap", "method": {"name": "HSE06, without phonons or spin–orbit coupling", "program": "dft", "known_error": "In our tests on eight chalcogenides of divalent manganese, HSE06 missed the measured gap by 0.3 eV on average, and was about 1 eV too narrow in the one oxide."}, "notes": ["The least direct gap is taken within one spin.", "Excitations within a partly filled d shell can absorb light far below this gap.", "Coordinates of k are in the reciprocal axes of the conventional cell.", "The remaining notes are on the crystal's structure and ground state.", "r²SCAN+rVV10 can choose the wrong magnetic order, or give one to a crystal that really has none."], "caution": "The crystal's structure or ground state is in some doubt; see the notes after the results.", "structure": {"cell": {"a": 7.998, "b": 9.942, "c": 10.625, "alpha": 100.52, "beta": 106.92, "gamma": 106.99}, "sites": [["Mn", "1a", 0, 0, 0], ["C", "2i", 0.0421, 0.9098, 0.273], ["C", "2i", 0.0904, 0.8543, 0.498], ["C", "2i", 0.2075, 0.3463, 0.0457], ["C", "2i", 0.1664, 0.733, 0.5094], ["C", "2i", 0.2127, 0.6625, 0.4062], ["C", "2i", 0.1851, 0.6881, 0.6279], ["C", "2i", 0.2744, 0.5469, 0.4216], ["C", "2i", 0.3003, 0.0908, 0.3217], ["C", "2i", 0.3105, 1.0506, 0.4391], ["C", "2i", 0.3806, 0.4561, 0.1091], ["C", "2i", 0.2516, 0.5758, 0.6454], ["C", "2i", 0.2948, 0.5039, 0.5406], ["C", "2i", 0.4092, 0.2406, 0.089], ["C", "2i", 0.2913, 0.5418, 0.7812], ["O", "2i", 0.1646, 0.8812, 0.9306], ["O", "2i", 0.3786, 0.1938, 0.7481], ["O", "2i", 0.3404, 0.7725, 0.1188], ["O", "2i", 0.4306, 0.0207, 0.8337], ["N", "2i", 0.1318, 1.0018, 0.218], ["N", "2i", 0.1445, 0.9356, 0.4066], ["N", "2i", 0.2266, 0.2119, 0.0339], ["N", "2i", 0.5071, 0.387, 0.1357], ["N", "2i", 0.4883, 0.1473, 0.8205], ["H", "2i", 0.0712, 0.3548, 0.0089], ["H", "2i", 0.0635, 0.1908, 0.5402], ["H", "2i", 0.0977, 0.1721, 0.7779], ["H", "2i", 0.1395, 0.9324, 0.5997], ["H", "2i", 0.2016, 0.6968, 0.3136], ["H", "2i", 0.24, 0.8514, 1.0041], ["H", "2i", 0.1485, 0.7424, 0.7085], ["H", "2i", 0.3059, 0.4901, 0.3395], ["H", "2i", 0.252, 0.9392, 0.8957], ["H", "2i", 0.4248, 0.5743, 0.1389], ["H", "2i", 0.4033, 0.1776, 0.3067], ["H", "2i", 0.4161, 0.0938, 0.541], ["H", "2i", 0.2136, 0.5816, 0.8388], ["H", "2i", 0.3454, 0.415, 0.5524], ["H", "2i", 0.2559, 0.4243, 0.7684], ["H", "2i", 0.4732, 0.1594, 0.0995]], "relaxed_in": "r²SCAN+rVV10", "starting_structure": "a measured one from the Crystallography Open Database"}, "values": {"band_gap_eV": 3.69, "gap_type": "between opposite spins", "valence_top_at": "zone-boundary point k = (0.5, 0, −0.5)", "conduction_bottom_at": "Γ", "least_direct_gap_eV": 3.7, "least_direct_gap_at": "Γ"}, "ground_state": {"method": "r²SCAN+rVV10", "program": "dft", "energy_above_hull_meV_per_atom": 287, "band_gap_eV": 1.95, "magnetic_order": "ferromagnetic", "kind_of_order_is_decided_in_this_method": false}, "notes_on_the_results": {"notes": ["The valence top is in the majority spin, and the conduction bottom in the other.", "The remaining notes are on the crystal's structure and ground state.", "The crystal's relaxation moved far from the starting structure.", "Its volume ends 8% smaller than in the measured structure from which it began. The calculation leaves out thermal and zero-point expansion.", "The magnetic order is undecided, since the lowest states are too close to rank with confidence. The spins lie 8.0 Å or more apart and hardly couple, so they would be paramagnetic at all but the lowest temperatures."]}, "run_times": {"this_property": ["HSE06 single point with band energies (79 atoms, 12 k-points, bands at 6 k-points, spin-polarised): 83 s on 32 vCPUs (AMD EPYC)."]}}